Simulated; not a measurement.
{"formula": "SnO2", "space_group": "Pa-3", "property": "Seebeck coefficient against doping and temperature", "of": {"carriers": "holes"}, "method": {"name": "Boltzmann equation at a constant relaxation time, on HSE06's bands with spin–orbit coupling, as our own script fitted them to its levels and r²SCAN's", "program": "The DFT code and BoltzTraP2 26.3.1", "known_error": "In our only tests with gaps over 1 eV in r²SCAN, on three oxides and TiCoSb, whose gaps reach 2.2 eV, it fell short of all 14 measured coefficients, typically by a third."}, "notes": ["BoltzTraP2 interpolated the bands from 106 k-points that symmetry leaves distinct, and misses further points near the edges by about 3 meV.", "Each mass is that of one parabolic band with as many holes and the same conductivity or Seebeck coefficient.", "While one sign of carrier conducts, the coefficient depends on how the relaxation time changes with energy, and not on its length. The second set of values has scattering in proportion to the density of states, which in doped crystals missed measurements by more, nearly always falling short, and sometimes had the wrong sign.", "Doping only moves the Fermi level in the static crystal's bands, which is crude at 10²¹ per cm³. Phonon drag and polarons are left out, and whether the crystal can be so doped or so heated isn't calculated.", "The remaining notes are on the crystal's structure and ground state.", "The gap of an oxide of Zn, Cd, In or tetravalent Sn in r²SCAN is often half the real one."], "caution": "Some of these results are doubtful; see the notes after them.", "structure": {"cell": {"a": 5.101}, "sites": [["Sn", "4a", 0, 0, 0], ["O", "8c", 0.3397, 0.3397, 0.3397]], "relaxed_in": "r²SCAN", "starting_structure": "a calculated one from the Materials Project"}, "values": {"net_doping_per_cm3": [1e+18, 1e+19, 1e+20, 1e+21], "seebeck_coefficient_microvolt_per_K": {"300 K": [802, 603, 405, 210], "600 K": [860, 661, 463, 264], "900 K": [889, 691, 492, 294]}, "seebeck_coefficient_with_scattering_by_density_of_states_microvolt_per_K": {"300 K": [768, 570, 373, 186], "600 K": [842, 644, 446, 249], "900 K": [878, 680, 482, 284]}, "conductivity_over_relaxation_time_1e18_per_ohm_m_s": {"300 K": [0.012, 0.12, 1.2, 12], "600 K": [0.0097, 0.097, 0.97, 9.4], "900 K": [0.0081, 0.081, 0.8, 7.9]}, "fermi_level_below_the_valence_band_top_eV": {"300 K": [-0.18, -0.12, -0.06, 0.0], "600 K": [-0.42, -0.3, -0.18, -0.05], "900 K": [-0.66, -0.49, -0.31, -0.12]}, "conductivity_mass_in_electron_masses": {"300 K": [2.3, 2.3, 2.3, 2.4], "600 K": [2.9, 2.9, 2.9, 3.0], "900 K": [3.5, 3.5, 3.5, 3.6]}, "seebeck_mass_in_electron_masses": {"300 K": [11, 11, 11, 10], "600 K": [8.5, 8.5, 8.5, 8.2], "900 K": [7.1, 7.1, 7.1, 7.0]}, "highest_power_factor_over_relaxation_time_1e10_W_per_m_K2_s": {"300 K": 51, "600 K": 66, "900 K": 68}, "doping_at_that_power_factor_per_cm3": {"300 K": 1e+21, "600 K": 1e+21, "900 K": 1e+21}, "seebeck_coefficient_at_that_power_factor_microvolt_per_K": {"300 K": 210, "600 K": 264, "900 K": 294}, "gap_of_these_bands_eV": 2.57}, "ground_state": {"method": "r²SCAN", "program": "dft", "energy_above_hull_meV_per_atom": 99, "magnetic_order": "none"}, "notes_on_the_results": {"notes": ["The bands are r²SCAN's, corrected by a fit to HSE06's own levels at 38 k-points. Near the edges the fit misses a point that is left out of it by about 4 meV, on average.", "The bands have a gap of 2.57 eV, against a gap of 1.60 eV in r²SCAN with spin–orbit coupling.", "Within 0.3 eV of their top, the valence bands have maxima at a point near k = (0.39, 0, 0.15) (12 valleys), at a point near k = (0.5, 0, 0.14) (6 valleys, 0.02 eV lower) and at Γ (one valley, 0.13 eV lower). Here k is in the reciprocal axes of the conventional cell. Valleys with a barrier of under 15 meV between them count as one.", "The highest power factor is sought among the dopings of 10¹⁷ to 10²¹ per cm³ that give the coefficient the carriers' own sign, and leave the Fermi level within 0.5 eV of the gap. At 300, 600 and 900 K it is still rising at one of those limits.", "The remaining notes are on the crystal's structure and ground state.", "The crystal lies 99 meV per atom above another structure of this formula, one from the Materials Project in space group P4_2/mnm."]}, "run_times": {"this_property": ["r²SCAN+SOC single point with band energies, 4 runs (12 atoms, 5×5×5 k-mesh): from 6 s (bands at 11 k-points) to 13 s (bands at 88 k-points) on 16 vCPUs (AMD EPYC), summing to 33 s.", "r²SCAN+SOC single point with band energies, 2 runs (12 atoms, 5×5×5 k-mesh): 9 s (bands at 2 k-points) and 11 s (bands at 6 k-points) on 4 vCPUs.", "Gaussian-process model of a hybrid's correction to the bands, 3 runs: 1 to 2 s each on 4 vCPUs (AMD EPYC), summing to 5 s.", "HSE06+SOC single point with band energies, 2 runs (12 atoms, 32 k-points, light settings): 41 s (bands at 18 k-points) and 46 s (bands at 14 k-points) on 16 vCPUs (AMD EPYC).", "BoltzTraP2, band interpolation and Boltzmann transport (12 atoms, 10 bands, 106 irreducible k-points): 10 s on 4 vCPUs (AMD EPYC).", "BoltzTraP2, band interpolation and search for valleys (12 atoms, 10 bands, 106 irreducible k-points): 7 s on 4 vCPUs (AMD EPYC).", "Together these used 35 vCPU-minutes."]}}